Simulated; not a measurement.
{"formula": "KGdFeO3", "space_group": "Cmcm", "property": "Bader charges", "method": {"name": "r²SCAN+U (U = 2.5 eV on Fe), with Bader's analysis of the density", "program": "our DFT code", "known_error": "In our tests on over 100 crystals, our DFT code's and VASP's mean charges of an element differed by 0.01 e in the median, and by about 0.3 e at most, in perchlorates, where our DFT code's match a calculation with all the electrons."}, "notes": ["A Bader charge is not an oxidation state: in a salt it's usually smaller, and in an alloy it also counts how the atoms share the space.", "Our own script averages the atoms' charges, and gives any maximum of the density on a bond between two like atoms of a non-metal or metalloid to those atoms.", "The remaining notes are on the crystal's structure and ground state.", "In our tests on oxides, the gap in r²SCAN with a U missed measured ones by 0.5 eV on average, and was about as often too wide as too narrow.", "r²SCAN+U can choose the wrong magnetic order, or give one to a crystal that really has none."], "caution": "The crystal's structure or ground state is in some doubt; see the notes after the results.", "structure": {"cell": {"a": 3.612, "b": 12.443, "c": 9.215}, "sites": [["K", "4c", 0, 0.3032, 0.25], ["Gd", "4a", 0, 0, 0], ["Fe", "4c", 0, 0.5798, 0.25], ["O", "4c", 0, 0.9798, 0.25], ["O", "8f", 0, 0.3881, 0.5496]], "relaxed_in": "r²SCAN+U (U = 2.5 eV on Fe)", "starting_structure": "a calculated one from the Open Quantum Materials Database"}, "values": {"mean_charges_e": {"K": 0.84, "Gd": 2.1, "Fe": 1.22, "O": -1.39}, "mean_basin_volumes_Å3": {"K": 21.7, "Gd": 15.0, "Fe": 12.9, "O": 18.0}}, "ground_state": {"method": "r²SCAN+U", "program": "our DFT code", "energy_above_hull_meV_per_atom": 166, "magnetic_order": "ferrimagnetic", "kind_of_order_is_decided_in_this_method": false}, "notes_on_the_results": {"notes": ["The remaining notes are on the crystal's structure and ground state.", "The lowest calculated mixture of competing phases rests on the fitted energy of Fe, with which that metal's compounds are usually off by 0.1 eV for each of its atoms, and seldom by over 0.3. Alloys and other metal-rich compounds of Fe are left out in r²SCAN+U, and one of them might lower the mixture.", "The magnetic order is undecided, since the lowest states are too close to rank with confidence.", "The gap depends on the order: in r²SCAN+U and on the same k-points, another state, with opposed spins and no net moment, has a gap that is 0.22 eV wider."]}, "run_times": {"this_property": ["Our DFT code, r²SCAN+U single point with Bader charges (12 atoms, 192 k-points, spin-polarised): 2.1 min on 4 vCPUs (Intel Xeon)."]}}